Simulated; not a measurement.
{"formula": "Ti5O9", "space_group": "P-1", "property": "electric field gradients and quadrupole couplings", "method": {"name": "r²SCAN+U (U = 1.4 eV on Ti)", "program": "dft", "known_error": "In our tests on 74 crystals, none a known magnet or with a U, 83 quadrupole couplings lay typically 10% from the measured ones, but small ones can be far off, and in four salts with nearly degenerate d orbitals Fe's Mössbauer splittings were mostly 1.6 to 3 times too large."}, "notes": ["The gradients are for atoms at rest. Vzz is the tensor's principal value of largest size. A coupling is the size of eQVzz/h, for the isotope's tabulated quadrupole moment Q (Stone, IAEA, INDC(NDS)-0833, 2021). A site's number counts its element's sites in the structure's order.", "The gradients are those of the magnetic state, whose order, uneven filling of the orbitals or slight distortion can give a site a gradient or an asymmetry that the structure's symmetry forbids. Where it makes a site's atoms differ, the largest is given. An NQR line leaves out the hyperfine field of that order, which would split it.", "The remaining notes are on the crystal's structure and ground state.", "r²SCAN+U can choose the wrong magnetic order, or give one to a crystal that really has none.", "A U can give moments to a compound with one d electron that really has none, as it does the metal SrVO₃, and VO₂, whose ions really pair."], "caution": "Some of these results are doubtful; see the notes after them.", "values": {"sites": {"Ti1": {"Vzz_1e21_V_per_m2": 4.02, "asymmetry": 0.28, "Vzz_axis": "at 32° to its shortest bond (to O)", "isotope": "49Ti", "quadrupole_coupling_size_MHz": 24.0, "highest_NQR_line_MHz": 5.1}, "Ti2": {"Vzz_1e21_V_per_m2": 4.91, "asymmetry": 0.39, "Vzz_axis": "towards a neighbouring O", "isotope": "49Ti", "quadrupole_coupling_size_MHz": 29.4, "highest_NQR_line_MHz": 6.19}, "Ti3": {"Vzz_1e21_V_per_m2": -1.59, "asymmetry": 0.96, "Vzz_axis": "at 36° to its shortest bond (to O)", "isotope": "49Ti", "quadrupole_coupling_size_MHz": 9.49, "highest_NQR_line_MHz": 1.83}, "Ti4": {"Vzz_1e21_V_per_m2": 3.66, "asymmetry": 0.53, "Vzz_axis": "at 26° to its shortest bond (to O)", "isotope": "49Ti", "quadrupole_coupling_size_MHz": 21.8, "highest_NQR_line_MHz": 4.54}, "Ti5": {"Vzz_1e21_V_per_m2": 2.38, "asymmetry": 0.52, "Vzz_axis": "at 43° to its shortest bond (to O)", "isotope": "49Ti", "quadrupole_coupling_size_MHz": 14.2, "highest_NQR_line_MHz": 2.97}, "Ti6": {"Vzz_1e21_V_per_m2": -1.56, "asymmetry": 0.74, "Vzz_axis": "at 71° to its shortest bond (to O)", "isotope": "49Ti", "quadrupole_coupling_size_MHz": 9.3, "highest_NQR_line_MHz": 1.88}, "O1": {"Vzz_1e21_V_per_m2": -2.39, "asymmetry": 0.17, "isotope": "17O", "quadrupole_coupling_size_MHz": 1.48, "highest_NQR_line_MHz": 0.44}, "O2": {"Vzz_1e21_V_per_m2": -2.44, "asymmetry": 0.6, "isotope": "17O", "quadrupole_coupling_size_MHz": 1.51, "highest_NQR_line_MHz": 0.427}, "O3": {"Vzz_1e21_V_per_m2": -2.35, "asymmetry": 0.94, "isotope": "17O", "quadrupole_coupling_size_MHz": 1.46, "highest_NQR_line_MHz": 0.389}, "O4": {"Vzz_1e21_V_per_m2": -2.99, "asymmetry": 0.52, "isotope": "17O", "quadrupole_coupling_size_MHz": 1.85, "highest_NQR_line_MHz": 0.53}, "O5": {"Vzz_1e21_V_per_m2": -2.27, "asymmetry": 0.76, "isotope": "17O", "quadrupole_coupling_size_MHz": 1.4, "highest_NQR_line_MHz": 0.386}, "O6": {"Vzz_1e21_V_per_m2": -2.43, "asymmetry": 0.74, "isotope": "17O", "quadrupole_coupling_size_MHz": 1.51, "highest_NQR_line_MHz": 0.416}, "O7": {"Vzz_1e21_V_per_m2": -2.65, "asymmetry": 0.64, "isotope": "17O", "quadrupole_coupling_size_MHz": 1.64, "highest_NQR_line_MHz": 0.461}, "O8": {"Vzz_1e21_V_per_m2": -2.73, "asymmetry": 0.15, "isotope": "17O", "quadrupole_coupling_size_MHz": 1.69, "highest_NQR_line_MHz": 0.505}, "O9": {"Vzz_1e21_V_per_m2": 2.6, "asymmetry": 0.93, "isotope": "17O", "quadrupole_coupling_size_MHz": 1.61, "highest_NQR_line_MHz": 0.429}}}, "structure": {"cell": {"a": 5.636, "b": 7.122, "c": 8.49, "alpha": 69.95, "beta": 75.2, "gamma": 71.5}, "sites": [["Ti", "1a", 0, 0, 0], ["Ti", "1c", 0, 0.5, 0], ["Ti", "2i", 0.269, 0.1769, 0.5775], ["Ti", "2i", 0.2775, 0.6747, 0.5829], ["Ti", "2i", 0.3544, 0.648, 0.2084], ["Ti", "2i", 0.3469, 0.1473, 0.2033], ["O", "2i", 0.0062, 0.6983, 0.7608], ["O", "2i", 0.0672, 0.6974, 0.4148], ["O", "2i", 0.0917, 0.6947, 0.0838], ["O", "2i", 0.2703, 0.9555, 0.1391], ["O", "2i", 0.2908, 0.9893, 0.7904], ["O", "2i", 0.3103, 0.9772, 0.4563], ["O", "2i", 0.3792, 0.3468, 0.9819], ["O", "2i", 0.4053, 0.3487, 0.3248], ["O", "2i", 0.423, 0.3618, 0.6323]], "relaxed_in": "r²SCAN+U (U = 1.4 eV on Ti)", "starting_structure": "a calculated one from the Open Quantum Materials Database"}, "ground_state": {"method": "r²SCAN+U", "program": "dft", "energy_above_hull_meV_per_atom": 2, "magnetic_order": "antiferromagnetic"}, "notes_on_the_results": {"notes": ["Where the asymmetry is near 1, Vzz's sign and axis say little.", "The remaining notes are on the crystal's structure and ground state.", "The electrons with a U may settle in several states, and this is the lowest that a search found in this cell."]}, "run_times": {"this_property": ["r²SCAN+U single point with electric field gradients (56 atoms, 70 k-points, spin-polarised): 3.5 min on 16 vCPUs (AMD EPYC)."]}}